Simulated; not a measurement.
{"formula": "KSm2Sb3Se8", "space_group": "Pnma", "property": "Mössbauer parameters", "of": {"nucleus": "121Sb"}, "method": {"name": "r²SCAN+rVV10", "program": "our DFT code", "known_error": "In our tests its isomer shifts missed 16 measured ones by 0.5 mm/s on average, and its quadrupole couplings missed 83 measured ones of various elements, three of them Sb's, by 10% in the median."}, "notes": ["The parameters are for atoms at rest. Velocities are for the γ ray of 37.13 keV. The coupling is eQVzz, for the ground level's tabulated quadrupole moment Q of −543 mb (Stone, IAEA, INDC(NDS)-0833, 2021). A site's number counts its element's sites in the structure's order.", "The isomer shift is against InSb, from the density at the nucleus by a straight line that is fitted to the measured shifts of 16 sites. In our tests that line put InSb itself at +0.47 mm/s, and not at zero. How well it ranks similar crystals hasn't been tested. Any hyperfine field from the 4f moments of Sm is left out.", "Spin–orbit coupling is left out, which can move the gradients at and beside Sb. In our tests it moved some heavy elements' by next to nothing, and Bi's in Bi₂Se₃ by over half.", "The remaining notes are on the crystal's structure and ground state.", "Sm is calculated as trivalent, with its 4f electrons held in the core, so their moment and levels are left out. Its PAW file is pslibrary's, regenerated with an added f projector that was set by agreement with VASP.", "Sm's empty 4f level may really lie below the conduction band, and narrow the gap.", "Without spin–orbit coupling, a narrow gap in r²SCAN+rVV10 of a compound of Sb, Te, Hg or Tl can be too wide as well as too narrow.", "The ground state's values with spin–orbit coupling are our DFT code's without it, plus the changes that VASP finds in r²SCAN, since our DFT code can't add it with our PAW files that hold 4f electrons in the core."], "structure": {"cell": {"a": 16.854, "b": 4.092, "c": 22.022}, "sites": [["K", "4c", 0.2016, 0.25, 0.2424], ["Sm", "4c", 0.0376, 0.25, 0.4095], ["Sm", "4c", 0.2917, 0.25, 0.0445], ["Sb", "4c", 0.0369, 0.25, 0.7428], ["Sb", "4c", 0.3544, 0.25, 0.3982], ["Sb", "4c", 0.4255, 0.25, 0.5849], ["Se", "4c", 0.0284, 0.25, 0.1701], ["Se", "4c", 0.0734, 0.25, 0.5427], ["Se", "4c", 0.1175, 0.25, 0.0005], ["Se", "4c", 0.1831, 0.25, 0.8219], ["Se", "4c", 0.211, 0.25, 0.446], ["Se", "4c", 0.2801, 0.25, 0.625], ["Se", "4c", 0.3949, 0.25, 0.1768], ["Se", "4c", 0.4061, 0.25, 0.8286]], "relaxed_in": "r²SCAN+rVV10", "starting_structure": "a calculated one from the Materials Project"}, "values": {"sites": {"Sb1": {"isomer_shift_mm_per_s": -7.03, "quadrupole_coupling_mm_per_s": 2.26, "Vzz_1e21_V_per_m2": -5.14, "asymmetry": 0.61, "Vzz_axis": "at 26° to its shortest bond (to Se)"}, "Sb2": {"isomer_shift_mm_per_s": -6.27, "quadrupole_coupling_mm_per_s": 6.31, "Vzz_1e21_V_per_m2": -14.4, "asymmetry": 0.11, "Vzz_axis": "at 31° to its shortest bond (to Se)"}, "Sb3": {"isomer_shift_mm_per_s": -6.16, "quadrupole_coupling_mm_per_s": 4.94, "Vzz_1e21_V_per_m2": -11.3, "asymmetry": 0.04, "Vzz_axis": "towards a neighbouring Se"}}, "mean_isomer_shift_mm_per_s": -6.49}, "ground_state": {"method": "r²SCAN+rVV10", "program": "our DFT code", "energy_above_hull_meV_per_atom": 0, "magnetic_order_without_4f_moments": "none"}, "notes_on_the_results": {"notes": ["By Löwdin's projections, Sb1's valence shell holds 1.90 s and 2.44 p electrons, of which the p orbital along the axis of Vzz holds 0.84 electrons, and the two across it 0.80 each on average; Sb2's valence shell holds 1.89 s and 2.48 p electrons, of which the p orbital along the axis of Vzz holds 0.91 electrons, and the two across it 0.78 each on average; Sb3's valence shell holds 1.88 s and 2.49 p electrons, of which the p orbital along the axis of Vzz holds 0.86 electrons, and the two across it 0.81 each on average. These counts move charge from anions to cations, so they compare only between sites with like neighbours, and to about 0.03 electron. In our tests an imbalance of under 0.2 electron followed the gradient poorly. In a few test crystals an s electron was worth about −19 mm/s of shift, and a p electron +1."]}, "run_times": {"this_property": ["Our DFT code, r²SCAN+rVV10 single point with electric field gradients (56 atoms, 28 k-points): 2.0 min on 16 vCPUs (Intel Xeon).", "Our DFT code, r²SCAN+rVV10 single point (56 atoms, 28 k-points): 3.2 min on 16 vCPUs (Intel Xeon).", "Together these used 83 vCPU-minutes."]}}